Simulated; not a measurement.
{"formula": "CaSi2", "space_group": "R-3m", "property": "pair of antisites", "of": {"defect": "Ca and Si on each other's sites", "ends_as": "another defect, in which an exchanged atom lies far from the site that it was given", "charge": 0}, "method": {"name": "r²SCAN supercell, relaxed in a fixed cell", "program": "dft", "known_error": "It wasn't checked against measurement; in our tests larger cells changed it by up to 0.52 eV, and may change it by more where the two atoms aren't neighbours or leave their sites."}, "notes": ["Two nearby atoms of unlike elements, from among Ca and Si, were exchanged in a supercell of 48 atoms that repeats every 10.3 Å, and all atoms were relaxed in the fixed cell."], "caution": "Some of these results are doubtful; see the notes after them.", "values": {"energy_to_exchange_two_nearby_atoms_eV": 4.35}, "structure": {"cell": {"a": 3.837, "c": 15.823}, "sites": [["Ca", "3a", 0, 0, 0], ["Si", "6c", 0, 0, 0.197]], "relaxed_in": "r²SCAN", "starting_structure": "a calculated one from the Materials Project"}, "ground_state": {"method": "r²SCAN", "program": "dft", "energy_above_hull_meV_per_atom": 0, "magnetic_order": "none"}, "notes_on_the_results": {"notes": ["The cheapest pair is Ca–Si (3.09 Å), whose exchange takes 4.35 eV.", "The exchanged Si ends 1.2 Å from the site that it was given, so the energy is that of what the swap turns into, and not of a plain pair of antisites. The distances that shorten by 0.4 Å or more, to under 3.6 Å, are 4 Ca–Si from 3.84 to 3.12 Å, 3 Si–Si from 3.10 to 2.45 Å, 1 Ca–Si from 4.93 to 3.54 Å, 2 Si–Si from 3.84 to 3.04 Å and 1 Si–Si from 4.53 to 3.59 Å. In all, 2 Si and 1 Ca move by 1.1 to 1.2 Å.", "The defect shifts the Fermi level of so small a cell, so the energy can lie 0.5 eV above a lone defect's.", "One Ca lies 6.9 Å away, about as far as the supercell reaches, yet its bond to one Si, which is 6.2 Å from the defect, goes from 3.09 to 3.20 Å. So the distortion may be that of the defect and its copies together, and a lone one's may differ. A learned potential (PET-OMat) gave DFT its first guesses. It also pushed the atoms around this pair to look for other minima, and the lowest that it reached in that way led DFT to a higher form. Also relaxed: Ca–Si (3.09 Å) from a pushed guess, 0.07 eV higher; Ca–Si (3.12 Å) from a pushed guess, 0.50 eV higher; Ca–Si (3.12 Å) from its first guess, 0.94 eV higher. Part of that comparison is only on the relaxation's coarser k-points."]}, "run_times": {"this_property": ["The learned potential PET-OMat, relaxations of a supercell with an antisite pair (48 atoms, 2 defect positions): 41 s on 16 vCPUs (Intel Xeon).", "r²SCAN relaxation in a fixed cell, 5 runs (48 atoms, 3×3×3 k-mesh): from 22 s (5 steps) to 65 s (7 steps) on 16 vCPUs (AMD EPYC), summing to 3.6 min.", "r²SCAN single point (3 atoms, 2,800 k-points): 15 s on 16 vCPUs (AMD EPYC).", "r²SCAN single point (3 atoms, 432 k-points): 3 s on 4 vCPUs (Intel Xeon 6975P-C).", "r²SCAN single point, 2 runs (48 atoms, 175 k-points): 82 s to 2.3 min each on 16 vCPUs (AMD EPYC).", "Together these used 2.2 vCPU-hours.", "Its runs, timed or not, include those on the perfect crystal."]}}